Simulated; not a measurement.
{"formula": "ScOs2", "space_group": "P6_3/mmc", "property": "relaxed structure and ground state", "method": {"name": "MS2", "program": "VASP 6.6.1", "in_general": "The crystal is relaxed with density functional theory in VASP, a plane-wave PAW code, using MS2, a meta-GGA functional, with spin. DFT starts from a learned potential's guess (PET-MAD or PET-OMat) where that lies near the starting structure, and from the starting structure too where the guess goes far. A few collinear magnetic orders are tried wherever a moment survives, and the relaxation keeps the starting symmetry unless such an order lowers it. All this is at 0 K, for perfectly ordered crystals, without zero-point energy, spin–orbit coupling, a Hubbard U or long-range dispersion forces. VASP gives the energies, forces and stresses, and our own optimiser moves the atoms and the cell, with the stress corrected for the finite cutoff. In our tests, runs on one structure settled in states up to 0.17 eV per atom apart, and volumes were up to 8% too small."}, "values": {"volume_Å3_per_atom": 16.29, "density_g_per_cm3": 14.45, "formation_energy_eV_per_atom": -0.342, "band_gap_eV": 0.0, "magnetic_order": "none"}, "structure": {"cell": {"a": 5.165, "c": 8.462}, "sites": [["Sc", "4f", "1/3", "2/3", 0.0669], ["Os", "2a", 0, 0, 0], ["Os", "6h", 0.8268, 0.6536, 0.25]], "relaxed_in": "MS2", "starting_structure": "a calculated one from the Materials Project", "before_relaxation": {"space_group": "P6_3/mmc", "cell": {"a": 5.177, "c": 8.597}, "sites": [["Sc", "4f", "1/3", "2/3", 0.067], ["Os", "2a", 0, 0, 0], ["Os", "6h", 0.8272, 0.6544, 0.25]]}}, "notes_on_the_results": {"notes": ["Relaxed ScOs₂: space group P6_3/mmc, 12 atoms in the primitive cell, 16.29 Å³ per atom, 14.45 g/cm³", "Neighbours: Sc has 12 Os (6 at 3.01 and 6 at 3.04 Å) and 4 Sc (1 at 3.10 and 3 at 3.19 Å). Os1 has 6 Os at 2.62 Å and 6 Sc at 3.04 Å [icosahedron]. Os2 has 6 Os (2 at 2.48, 2 at 2.62 and 2 at 2.68 Å) and 6 Sc (4 at 3.01 and 2 at 3.04 Å) [icosahedron].", "Formation energy: −0.342 eV per atom, from hcp Sc (space group P6_3/mmc, ferromagnetic in MS2, unlike the real metal) and hcp Os (space group P6_3/mmc).", "Magnetism: no moments. No lower state came from starting with parallel or opposed spins.", "Band gap (MS2): none, so it is a metal. The density of states at the Fermi level, averaged over about 0.1 eV, is 0.93 per eV per atom."]}, "run_times": {"this_calculation": ["VASP, MS2 single point, 9 runs (12 atoms): from 4.2 min (144 k-points, light settings) to 13 min (320 k-points) on 4 vCPUs (AMD EPYC), summing to 78 min.", "VASP, MS2 single point (12 atoms, 144 k-points, spin-polarised, light settings): 5.2 min on 16 vCPUs (AMD EPYC).", "The learned potential PET-OMat, finite-difference Hessian to precondition DFT's relaxation, 2 runs (12 atoms): 11 to 12 s each on 4 vCPUs (AMD EPYC).", "VASP, MS2 relaxation, 2 runs (12 atoms, 4 steps): 5.0 min (320 k-points) and 7.0 min (144 k-points) on 16 vCPUs (AMD EPYC).", "VASP, MS2 single point with band energies (12 atoms, 320 k-points, bands at 74 k-points): 7.4 min on 16 vCPUs (AMD EPYC).", "Together these used 12 vCPU-hours."]}}